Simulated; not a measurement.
{"formula": "Nb4ZnC2", "space_group": "Cmcm", "property": "plasma frequency and Fermi velocity", "method": {"name": "r²SCAN", "program": "The DFT code and BoltzTraP2 26.3.1", "known_error": "In our tests on 28 metals, its plasma frequencies missed the measured ones by 13% in the median and were mostly too high, most of all in the magnets Fe and FeSn, at 1.7 and 2.6 times the measured."}, "notes": ["BoltzTraP2 interpolated the bands from 1310 irreducible k-points. The sums over the Fermi surface are at 300 K, without spin–orbit coupling. The plasma frequency is Drude's, unscreened. All electrons are taken to have one mean free path λ, which isn't calculated. Correlations that make electrons heavier are left out."], "structure": {"cell": {"a": 3.281, "b": 10.6, "c": 11.179}, "sites": [["Nb", "4a", 0, 0, 0], ["Nb", "4c", 0, 0.4197, 0.25], ["Nb", "8f", 0, 0.2603, 0.6074], ["Zn", "4c", 0, 0.1091, 0.25], ["C", "8f", 0, 0.365, 0.0615]], "relaxed_in": "r²SCAN", "starting_structure": "a calculated one from the Alexandria database"}, "values": {"plasma_frequency_eV": 3.06, "rms_fermi_velocity_1e5_m_per_s": 3.47, "resistivity_times_mean_free_path_1e-16_ohm_m2": 20.0, "lowest_plasma_frequency_eV": 1.7, "highest_plasma_frequency_eV": 4.13, "resistivity_times_mean_free_path_along_best_axis_1e-16_ohm_m2": 11.2, "resistivity_times_mean_free_path_along_worst_axis_1e-16_ohm_m2": 51.6}, "ground_state": {"method": "r²SCAN", "program": "dft", "energy_above_hull_meV_per_atom": 39, "magnetic_order": "none"}, "notes_on_the_results": {"notes": ["The plasma frequency is 4.13 eV along a, 2.86 along c and 1.70 along b, with a root mean square of 3.06. On their own k-mesh, these sums have 0.41 states per eV and atom at the Fermi level.", "The resistivity times λ is 11.2 × 10⁻¹⁶ Ω m² along a, 24.0 along c and 51.6 along b, with a harmonic mean of 20.0."]}, "run_times": {"this_property": ["r²SCAN single point with band energies, 7 runs (14 atoms, 240 k-points): from 11 s (bands at 96 k-points) to 41 s (bands at 1,310 k-points) on 16 vCPUs (AMD EPYC), summing to 2.5 min.", "BoltzTraP2, band interpolation and Boltzmann transport, 4 runs (14 atoms, 8 bands): from 3 s (96 irreducible k-points) to 10 s (1,310 irreducible k-points) on 4 vCPUs (Intel Xeon), summing to 20 s.", "Together these used 41 vCPU-minutes."]}}